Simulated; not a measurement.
{"material": "amorphous SiO₂/largely crystalline HfO₂ with an oxide layer of Ge, at 3.6×10¹⁴ cations/cm²", "family": "thinner and thicker dipole layers between amorphous silica and largely crystalline hafnia", "design": {"dopant": "Ge", "codopant": null, "share": 50, "cations": 4}, "added_cations_1e14_per_cm2": {"Ge": 3.63}, "method": "Learned potentials made this structure. NEP89 quenched the two films, and PET-MAD relaxed them, and then, with every mass set to 25 u, melted the middle of the stack at 5000 K, held it at 3200 K for 4.5 ps, cooled it to 1400 K in 9 ps and then to 100 K, and relaxed it. r²SCAN at 500 eV (PAW, Γ point, dipole correction) then relaxed it for up to 12 steps, towards 0.12 eV/Å. Atoms tagged 0 stayed where the potentials put them, and those tagged 2 moved as one body. The undoped stacks' and crystalline oxides' values were calculated beforehand in the DFT code, with the same PAW files. A threshold shift is the vacuum step of a blank, which is the same stack with a layer of HfO₂, less this stack's. The blank's layer has as many cations as this one. What HSE06 adds to the blank is taken from a blank with eight. No cell was tested for whether bonds still join the silica to the hafnia.", "check_against_measurements": "At this dose the method failed its check. With La, Al and Y, mean shifts from the blank were 0.165 V off, where predicting no shift gives 0.166, though the three came out in the measured order. From the stack with no layer, which wasn't the check's zero, they were 0.05 V off. The measured values were interpolated or scaled from other doses, and the other elements and quantities are unchecked at this one. No measured shift was compared for Ge.", "limits": "There is no silicon channel, gate metal or fixed charge, and the layer was put at the interface by hand. The potentials have no explicit long-range electrostatics. PET-MAD's energies favour large dipoles more than r²SCAN's do, so it probably exaggerates differences between layers. The slab's free faces can set its gap. The melt's height is fixed by an assumed volume for each oxide, which the added thickness mostly repeats.", "note": "This is one small glass. Its step scatters from glass to glass by 0.6 to 1.2 V, depending on the layer, so only the mean of many is a prediction. A state's shares are as the DFT code divides it among the atoms, and another division would give other shares.", "zero_of_the_shifts": "The blank only adds HfO₂ to HfO₂, which should shift nothing, yet its vacuum step lies 0.21 ± 0.05 V from that of the stack with no layer, for an unknown cause. So the zero of these shifts is unsure by about that much, and those from the blank were mostly more negative than the measured ones.", "threshold_shift_of_all_cells_V": {"mean": 0.013, "standard_error": 0.075, "cells": 125, "mean_from_the_stack_with_no_layer": 0.232}, "r2SCAN": {"vacuum_step_hafnia_less_silica_eV": -0.775, "slab_gap_eV": 3.683, "highest_filled_state_shares": {"O": 0.94, "Si": 0.0, "Hf": 0.05, "Ge": 0.01}, "lowest_empty_state_shares": {"O": 0.58, "Si": 0.03, "Hf": 0.1, "Ge": 0.29}, "threshold_shift_V": -1.017, "largest_force_left_eV_per_angstrom": 0.099, "dopants": {"Ge": {"effective_coordination_number": 4.17, "oxygen_bond_angstrom": 1.78, "share_of_its_oxygens_on_Si": 0.25, "share_of_its_oxygens_on_Hf": 0.69}}, "Si_O_Si_bridges": 45, "oxygens_on_one_Si": 6, "O_O_bonds": 0}, "structure_from_the_learned_potentials": {"cell_angstrom": [10.5, 10.5, 28.0], "elements": "O Si O O O O O O O O O O O Si Si Si O O Si Si O O O O Si Si O Si Si O Si O Si O O O O Si O Si Si O O O Si O O O O O Si O O O O O O O Si O Si O Si O O Si Si Si Si O O O O Hf O O O Hf O O O Hf O O Hf O O Hf Hf O O Hf O O O O Hf O O O O Hf Hf O Hf O Hf Hf O Hf O O O Hf O O Hf O O Hf O O O Hf Hf O Hf O O O O Hf Hf O O Hf O O O O O Hf O O O O O O Ge Ge O O O Ge Ge O", "tags": "100110001110111100110010000011100110110001111101011010011110000111001100121121222111221122211111122121222221211212221121221121112212211221112221111111111111", "positions_angstrom": [[7.969, 0.308, 14.588], [8.002, 7.991, 6.174], [7.133, 3.147, 7.545], [8.068, 6.418, 9.48], [1.498, 6.828, 10.836], [8.863, 3.274, 5.638], [6.727, 7.056, 5.788], [1.797, 2.548, 8.624], [7.68, 7.736, 12.087], [5.768, 5.999, 12.969], [3.583, 7.795, 9.963], [3.029, 1.208, 6.71], [9.95, 1.429, 13.569], [7.536, 0.678, 13.103], [9.689, 4.521, 11.263], [6.552, 7.424, 13.223], [7.755, 9.486, 5.513], [6.931, 1.698, 5.288], [5.117, 5.192, 11.69], [4.863, 9.918, 12.514], [6.109, 5.636, 7.92], [7.339, 0.576, 7.649], [0.012, 4.091, 9.937], [2.779, 5.827, 8.526], [5.842, 5.8, 6.333], [6.678, 1.872, 8.416], [9.803, 2.257, 8.093], [6.895, 0.259, 6.09], [4.653, 8.903, 9.568], [1.52, 6.772, 13.552], [0.638, 7.01, 12.187], [10.271, 7.116, 8.306], [10.006, 3.238, 6.775], [3.46, 10.31, 13.15], [5.584, 3.632, 11.786], [5.298, 10.439, 6.092], [5.839, 5.749, 10.408], [7.031, 3.03, 11.349], [10.113, 4.796, 7.22], [2.876, 5.554, 6.926], [8.895, 7.682, 8.964], [6.98, 2.098, 10.009], [8.112, 4.212, 11.119], [9.053, 5.376, 14.318], [8.858, 8.786, 11.678], [1.927, 1.935, 12.837], [8.03, 8.326, 7.759], [3.557, 5.399, 11.24], [1.516, 6.285, 6.341], [5.956, 0.54, 12.865], [0.401, 2.027, 12.383], [4.183, 9.732, 8.258], [7.679, 2.293, 12.689], [0.881, 2.665, 6.126], [4.234, 6.1, 6.203], [9.138, 8.77, 10.097], [5.384, 8.521, 13.167], [4.853, 9.827, 10.879], [2.858, 6.379, 10.088], [3.01, 3.944, 6.733], [10.464, 6.344, 6.882], [6.355, 4.455, 5.518], [4.367, 0.51, 7.296], [10.3, 8.416, 12.368], [0.241, 1.672, 10.752], [6.481, 6.512, 9.209], [2.219, 2.569, 7.044], [7.271, 3.165, 5.932], [0.338, 2.58, 9.372], [5.988, 8.056, 9.212], [9.401, 7.14, 5.876], [5.075, 1.674, 8.198], [5.601, 9.469, 16.993], [9.111, 10.017, 22.284], [3.795, 4.682, 19.005], [0.35, 9.796, 18.658], [5.61, 8.554, 20.89], [0.615, 2.926, 17.23], [2.111, 0.777, 20.704], [2.111, 3.302, 20.892], [7.361, 0.811, 22.659], [7.238, 8.371, 17.427], [10.271, 3.573, 12.48], [5.45, 4.105, 17.131], [7.36, 7.435, 21.18], [3.859, 6.061, 22.651], [8.37, 10.268, 12.046], [3.838, 2.738, 17.058], [2.111, 10.019, 22.285], [3.862, 8.869, 22.711], [9.109, 0.771, 20.701], [5.548, 0.403, 18.548], [7.964, 3.249, 16.067], [7.478, 1.942, 18.868], [3.623, 1.974, 15.174], [9.775, 1.31, 16.762], [9.106, 3.378, 14.48], [3.861, 0.811, 22.655], [2.111, 8.552, 20.893], [8.635, 6.741, 16.858], [5.611, 6.028, 20.698], [2.074, 5.679, 18.522], [3.86, 2.186, 21.184], [9.11, 3.297, 20.895], [5.611, 4.77, 22.28], [7.358, 3.621, 22.71], [3.859, 7.438, 21.182], [9.829, 10.453, 15.315], [7.36, 8.869, 22.707], [3.956, 8.217, 17.146], [8.813, 9.499, 16.85], [0.362, 3.618, 22.71], [7.433, 4.594, 18.543], [5.612, 10.02, 22.284], [9.112, 8.548, 20.892], [0.358, 6.059, 22.66], [9.171, 0.358, 18.535], [7.398, 7.167, 19.07], [9.114, 6.021, 20.699], [1.964, 0.364, 18.741], [2.105, 6.026, 20.701], [3.861, 3.62, 22.71], [2.079, 1.522, 17.167], [9.163, 5.886, 18.658], [0.36, 7.432, 21.185], [0.258, 3.435, 15.359], [5.488, 5.602, 18.596], [5.572, 6.966, 17.085], [0.361, 8.868, 22.712], [7.36, 6.062, 22.651], [3.939, 1.817, 18.988], [2.11, 4.77, 22.283], [7.36, 2.184, 21.185], [0.35, 6.962, 19.095], [2.311, 4.079, 17.123], [0.361, 2.183, 21.184], [5.61, 3.303, 20.89], [0.301, 1.886, 19.081], [9.921, 5.993, 11.82], [5.763, 1.703, 17.07], [5.613, 0.777, 20.703], [9.111, 4.769, 22.284], [0.358, 0.809, 22.656], [10.342, 8.056, 15.157], [1.283, 0.085, 14.931], [2.051, 6.772, 16.734], [7.398, 7.582, 14.647], [0.115, 4.562, 18.313], [2.615, 0.967, 14.185], [6.957, 3.112, 17.508], [3.706, 7.17, 18.918], [7.328, 9.845, 18.871], [3.02, 8.571, 15.364], [1.633, 7.547, 15.166], [8.953, 6.857, 15.156], [3.64, 9.79, 18.421]]}, "structure_after_r2SCAN": {"cell_angstrom": [10.5, 10.5, 28.0], "elements": "O Si O O O O O O O O O O O Si Si Si O O Si Si O O O O Si Si O Si Si O Si O Si O O O O Si O Si Si O O O Si O O O O O Si O O O O O O O Si O Si O Si O O Si Si Si Si O O O O Hf O O O Hf O O O Hf O O Hf O O Hf Hf O O Hf O O O O Hf O O O O Hf Hf O Hf O Hf Hf O Hf O O O Hf O O Hf O O Hf O O O Hf Hf O Hf O O O O Hf Hf O O Hf O O O O O Hf O O O O O O Ge Ge O O O Ge Ge O", "tags": "100110001110111100110010000011100110110001111101011010011110000111001100121121222111221122211111122121222221211212221121221121112212211221112221111111111111", "positions_angstrom": [[7.732, 0.105, 14.484], [8.002, 7.991, 6.174], [7.133, 3.147, 7.545], [8.05, 6.418, 9.473], [1.357, 6.846, 10.741], [8.863, 3.274, 5.638], [6.727, 7.056, 5.788], [1.797, 2.548, 8.624], [7.572, 7.487, 12.039], [5.574, 5.837, 12.94], [3.508, 7.795, 9.963], [3.029, 1.208, 6.71], [9.732, 1.028, 13.305], [7.217, 0.495, 13.039], [9.618, 4.35, 11.295], [6.412, 7.221, 13.158], [7.755, 9.486, 5.513], [6.931, 1.698, 5.288], [4.98, 5.097, 11.609], [4.671, 9.754, 12.487], [6.109, 5.636, 7.92], [7.339, 0.576, 7.649], [-0.021, 3.997, 9.971], [2.779, 5.827, 8.526], [5.842, 5.8, 6.333], [6.678, 1.872, 8.416], [9.803, 2.257, 8.093], [6.895, 0.259, 6.09], [4.607, 8.873, 9.556], [1.459, 6.579, 13.385], [0.51, 6.921, 12.113], [10.271, 7.116, 8.306], [10.006, 3.238, 6.775], [3.196, 9.915, 13.049], [5.449, 3.537, 11.642], [5.298, 10.439, 6.092], [5.777, 5.73, 10.404], [6.92, 2.946, 11.316], [10.113, 4.796, 7.22], [2.876, 5.554, 6.926], [8.895, 7.682, 8.964], [6.968, 2.011, 9.995], [8.027, 4.104, 11.131], [8.724, 4.902, 14.126], [8.66, 8.638, 11.661], [1.757, 1.613, 12.76], [8.03, 8.326, 7.759], [3.433, 5.355, 11.167], [1.516, 6.285, 6.341], [5.62, 0.474, 12.938], [0.253, 1.74, 12.27], [4.183, 9.732, 8.258], [7.458, 2.11, 12.636], [0.881, 2.665, 6.126], [4.234, 6.1, 6.203], [9.098, 8.74, 10.118], [5.327, 8.39, 13.09], [4.797, 9.788, 10.861], [2.758, 6.391, 10.066], [3.01, 3.944, 6.733], [10.464, 6.344, 6.882], [6.355, 4.455, 5.518], [4.367, 0.51, 7.296], [10.099, 8.291, 12.389], [0.176, 1.498, 10.621], [6.458, 6.495, 9.225], [2.219, 2.569, 7.044], [7.271, 3.165, 5.932], [0.331, 2.521, 9.356], [5.945, 8.029, 9.21], [9.401, 7.14, 5.876], [5.075, 1.674, 8.198], [5.351, 8.834, 16.785], [8.827, 9.243, 22.057], [3.56, 3.902, 18.632], [0.109, 9.089, 18.322], [5.326, 7.779, 20.664], [0.337, 2.274, 17.039], [1.826, 0.002, 20.477], [1.827, 2.528, 20.665], [7.077, 0.036, 22.433], [6.983, 7.72, 17.2], [10.144, 3.292, 12.43], [5.271, 3.506, 16.854], [7.076, 6.661, 20.953], [3.575, 5.287, 22.425], [7.943, 10.043, 11.945], [3.577, 2.262, 17.024], [1.827, 9.244, 22.058], [3.578, 8.095, 22.485], [8.825, -0.003, 20.474], [5.307, -0.262, 18.326], [7.781, 2.678, 15.943], [7.214, 1.222, 18.648], [3.368, 1.559, 15.074], [9.521, 0.689, 16.57], [8.85, 2.908, 14.336], [3.577, 0.037, 22.428], [1.827, 7.778, 20.666], [8.413, 6.105, 16.676], [5.327, 5.254, 20.472], [1.784, 5.02, 18.282], [3.576, 1.412, 20.958], [8.826, 2.522, 20.669], [5.327, 3.996, 22.054], [7.074, 2.847, 22.484], [3.575, 6.663, 20.955], [9.552, 9.934, 15.077], [7.076, 8.095, 22.48], [3.722, 7.579, 17.013], [8.508, 8.906, 16.561], [0.078, 2.844, 22.484], [7.17, 3.88, 18.383], [5.328, 9.246, 22.057], [8.828, 7.774, 20.666], [0.074, 5.285, 22.434], [8.924, -0.345, 18.304], [7.094, 6.441, 18.836], [8.83, 5.246, 20.473], [1.706, -0.324, 18.496], [1.821, 5.251, 20.475], [3.577, 2.846, 22.483], [1.852, 0.938, 17.01], [8.877, 5.171, 18.45], [0.076, 6.657, 20.959], [0.007, 2.879, 15.194], [5.269, 4.94, 18.342], [5.329, 6.326, 16.854], [0.077, 8.094, 22.485], [7.076, 5.288, 22.425], [3.678, 1.126, 18.81], [1.826, 3.995, 22.057], [7.075, 1.41, 20.959], [0.078, 6.252, 18.856], [1.957, 3.509, 16.883], [0.077, 1.409, 20.958], [5.326, 2.529, 20.663], [0.024, 1.14, 18.871], [9.858, 5.825, 11.831], [5.476, 1.092, 16.892], [5.329, 0.003, 20.476], [8.827, 3.994, 22.057], [0.074, 0.034, 22.429], [10.14, 7.526, 15.029], [0.999, -0.36, 14.73], [1.873, 6.209, 16.524], [7.25, 7.252, 14.588], [-0.176, 3.843, 18.182], [2.354, 0.578, 14.095], [6.706, 2.436, 17.304], [3.46, 6.406, 18.716], [7.082, 9.136, 18.658], [2.762, 8.212, 15.344], [1.437, 7.141, 15.063], [8.754, 6.36, 15.002], [3.41, 9.095, 18.305]]}, "run_times": ["melt and quench of 2 cells with the learned potential PET-MAD, 64 runs (156 atoms): 2,518 to 5,607 s each on 4 vCPUs (AMD EPYC, Intel Xeon).", "r²SCAN relaxation, 128 runs (156 atoms): 89 to 1,239 s each on 16 vCPUs (AMD EPYC, Intel Xeon).", "HSE06 single point, 3 runs (156 atoms): 444 to 1,556 s each on 16 vCPUs (AMD EPYC, Intel Xeon)."]}